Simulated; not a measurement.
{"formula": "Cs4BaNp3O12", "space_group": "Im-3m", "property": "orbital make-up of the electronic states", "method": {"name": "r²SCAN+U (U = 1 eV on Np), with Löwdin's projections of the states", "program": "dft", "known_error": "We haven't tested it with a U on an f shell, and without a U another choice of orbitals often changes a share by 10 to 60% of itself, and typically moves a centre by 0.1 eV, or by 0.3 for an early metal's d and 0.7 for a metal's p."}, "notes": ["The DFT code projects the states on free atoms' orbitals, made orthogonal by Löwdin's method, and our own script averages over energy, so counts and shares are approximate.", "A shell's centre is the mean energy of the middle 80% of its filled states, over all its element's atoms, and its marks are the means around their 10% and 90% points. Its count includes its share of the bonds, so a formally empty shell has one too.", "What a shell has below the lowest energy that is counted, as in the 2s bands of N, O and F, is left out, so its count can be short.", "Energies are from the valence-band top, and states are counted down to −12 eV, or −17 for Cs 5p and Ba 5p. A shell may have gaps between its marks, so its centre is a mean and needn't be a level. Weight in a distant band can pull a mark far out, and the centre too.", "The U lowers the filled states of the shell that it acts on and raises the empty ones, so these figures depend on its size.", "In reality the 5f states of Np are much changed by spin–orbit coupling and by correlation, which are left out, so their figures are only a rough guide.", "The shares of the highest filled and the lowest empty state are means over any states that are degenerate with them. Those within 0.3 eV can differ, since a flatter band nearby can outweigh that state.", "The rest of the states lies in shells that aren't named, such as most elements' outer s, or in no orbital, as between the atoms. Most metals' empty p shells aren't projected on, so their neighbours' counts and shares take in part of that weight.", "The empty d shell of Ba is projected on for the shares, and not for the counts.", "The empty d shell of Cs isn't projected on, so the other atoms' shares take in part of that weight.", "The d shells of Ba and Np are wide enough to take in part of the neighbours' states, so their weight in the filled states can be too high.", "These states are calculated without spin–orbit coupling, which would split Ba 5p and Cs 5p.", "The remaining notes are on the crystal's structure and ground state.", "The ground state's moments on neptunium are the spins alone, without the orbital moments that spin–orbit coupling brings. The real moments on neptunium, and their order, may be quite different, or they may vanish.", "With spin–orbit coupling a gap in r²SCAN+U is usually too narrow, so it needn't be nearer the real one than the gap without.", "r²SCAN+U can choose the wrong magnetic order, or give one to a crystal that really has none."], "caution": "The crystal's structure or ground state is in some doubt; see the notes after the results.", "values": {"filled_shells": {"Cs 5p": {"electrons_per_atom": 5.9, "centre_eV": -6.52, "lower_mark_eV": -6.9, "upper_mark_eV": -4.8}, "Ba 5p": {"electrons_per_atom": 5.9, "centre_eV": -10.97, "lower_mark_eV": -12.4, "upper_mark_eV": -9.5}, "Np 6d": {"electrons_per_atom": 1.7, "centre_eV": -3.06, "lower_mark_eV": -5.9, "upper_mark_eV": -1.4}, "Np 5f": {"electrons_per_atom": 3.6, "centre_eV": -1.45, "lower_mark_eV": -2.7, "upper_mark_eV": -0.4}, "O 2p": {"electrons_per_atom": 4.7, "centre_eV": -1.97, "lower_mark_eV": -3.6, "upper_mark_eV": -0.4}}, "shares_within_0.3_eV_of_the_valence_band_top_percent": {"O 2p": 90, "Np 5f": 4, "Np 6d": 1, "the rest": 6}, "shares_within_0.3_eV_of_the_conduction_band_bottom_percent": {"Np 5f": 88, "O 2p": 9, "Np 6d": 1, "the rest": 2}, "shares_of_the_highest_filled_state_percent": {"O 2p": 84, "Np 5f": 6, "the rest": 11}, "shares_of_the_lowest_empty_state_percent": {"Np 5f": 95, "O 2p": 3, "the rest": 2}}, "structure": {"cell": {"a": 8.953}, "sites": [["Cs", "8c", 0.25, 0.25, 0.25], ["Ba", "2a", 0, 0, 0], ["Np", "6b", 0, 0.5, 0.5], ["O", "12d", 0.25, 0, 0.5], ["O", "12e", 0.2896, 0, 0]], "relaxed_in": "r²SCAN+U (U = 1 eV on Np)", "starting_structure": "a calculated one from the Alexandria database"}, "ground_state": {"method": "r²SCAN+U", "program": "dft", "energy_above_hull_meV_per_atom": 49, "magnetic_order": "antiferromagnetic"}, "notes_on_the_results": {"notes": ["The highest energy at which Cs 5p holds most of the states is −6.11 eV, and the next band begins 1.85 eV above that. The highest energy at which Ba 5p holds most of the states is −10.56 eV, and the next band begins 3.40 eV above that.", "The remaining notes are on the crystal's structure and ground state.", "The electrons with a U may settle in several states, and this is the lowest that a search found in this cell.", "The ground state's band edges weren't searched for again with spin–orbit coupling, so its gap with that may be too wide."]}, "run_times": {"this_property": ["r²SCAN+U single point with density of states, 2 runs (40 atoms, 3×3×3 k-mesh, 7×7×7 k-mesh for the density of states, spin-polarised): 32 to 64 s each on 16 vCPUs.", "Of these, the runs added for the analysis of the shells (methods run: r²SCAN+U) used 17 vCPU-minutes.", "Of these, the runs added for the analysis of the band edges (methods run: r²SCAN+U) used 8.5 vCPU-minutes.", "A calculation may also rest on runs that weren't added for it."]}}